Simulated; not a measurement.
{"formula": "CoNi2CuN", "space_group": "P4/mmm", "property": "magnetocrystalline anisotropy and orbital moments", "method": {"name": "r²SCAN with spin–orbit coupling, in the projected form, by second variation, summed by tetrahedra", "program": "dft", "known_error": "On 20 ferromagnetic metals in our tests, given their measured structures and orders, it had the measured easy direction for 16 and the anisotropy constant within a factor of two for 10, but another order can reverse its sign. r²SCAN has no unique form for spins that can tilt. On 60 random magnets with small cells, in the DFT code but with smearing, older PAW data and coarser k-meshes, the spin–orbit part in its multicollinear form, which we trust less, differed from the projected form's by a median of 21%, and had the other sign for 6. In the projected form, second variation came within 10% of self-consistent runs for 56 of the 58 of those that had both."}, "notes": ["The anisotropy field is 2K/M, the magnetic hardness is √(K/μ₀M²), and the bound on the energy product is for a coercivity as large as that field.", "The anisotropy is for 0 K, and includes the dipolar energy. We haven't tested the orbital moments against measurements.", "The remaining notes are on the crystal's structure and ground state.", "r²SCAN can give a metal moments that are too large, or that the real one lacks, and can choose the wrong order."], "structure": {"cell": {"a": 3.722, "c": 3.699}, "sites": [["Co", "1a", 0, 0, 0], ["Ni", "2e", 0, 0.5, 0.5], ["Cu", "1c", 0.5, 0.5, 0], ["N", "1b", 0, 0, 0.5]], "relaxed_in": "r²SCAN", "starting_structure": "a calculated one from the Alexandria database"}, "values": {"anisotropy_constant_MJ_per_m3": 1.56, "anisotropy_energy_meV_per_magnetic_atom": 0.5, "easy_axis": "c", "direction_is_clear_of_the_k_point_error": true, "anisotropy_field_T": 7.6, "magnetic_hardness_parameter": 2.7, "bound_on_the_energy_product_kJ_per_m3": 54, "spin_magnetisation_T": 0.52, "orbital_moments_μB": {"spins along c": {"Co": 0.087, "Ni": 0.013, "N": 0.0}, "spins along a": {"Co": 0.037, "Ni": 0.019, "N": 0.004}}}, "ground_state": {"method": "r²SCAN", "program": "dft", "energy_above_hull_meV_per_atom": 26, "magnetic_order": "ferromagnetic"}, "notes_on_the_results": {"notes": ["Spin–orbit coupling is added to the collinear state by second variation. In r²SCAN the spin moments within atomic spheres are Co 1.61, Ni 0.26, N 0.09 μB.", "The easy axis is c. Spins at right angles to it, along a, cost 0.50 meV per magnetic atom more, so K = 1.56 MJ/m³, to within about 0.13 from the k-points and how they are summed.", "In meV per magnetic atom, the energy along a less that along c is made of +0.40 from spin–orbit coupling in second variation with smearing, +0.09 from removing the smearing and +0.01 from the dipolar fields between the atoms (without a sample's shape). Half the change in each element's spin–orbit energy is Co +0.29, Ni +0.14, Cu −0.05, N −0.01. That splits what two elements cause together equally between them, and would add up to the first part if second order were exact.", "Orbital moments are means over a site's atoms, projected on orthogonalised (Löwdin) atomic orbitals, in second variation, and positive where parallel to the atom's spin.", "The dipolar part is summed over the spin density of the run without spin–orbit coupling. It leaves out each atom's field on itself, taking an atom to be all the points that lie nearest to it.", "In its projected form, r²SCAN sees the spin density only along the direction that is being tested, so a tilt of the spins away from that direction has no exchange field.", "The finest k-mesh has 18,522 points. The directions' energies are summed on it by tetrahedra, which have no smearing but converge more slowly with the k-mesh. The density, the spin and orbital moments and the elements' shares have a Gaussian smearing of 0.1 eV. The PAW data and the cutoff, of 561 eV, are the defaults of the DFT code."]}, "run_times": {"this_property": ["r²SCAN single point (5 atoms, 686 k-points, spin-polarised): 9 s on 4 vCPUs (Intel Xeon).", "NumPy and SciPy, dipolar sum over the spin density: 1 s on 4 vCPUs (Intel Xeon).", "r²SCAN single point with force-theorem magnetic anisotropy, continued from the converged state, 2 runs (5 atoms, 686 k-points, spin-polarised): 57 s (5,488-point k-mesh for the non-self-consistent bands) and 1.7 min (18,522-point k-mesh for the non-self-consistent bands) on 4 vCPUs (Intel Xeon).", "Together these used 11 vCPU-minutes."]}}